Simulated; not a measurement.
{"formula": "NiB4O7", "space_group": "Cmcm", "property": "magnetic ground state among collinear orders", "method": {"name": "r²SCAN+U (U = 2.4 eV on Ni)", "program": "dft", "known_error": "On oxides and halides with a U in our tests, it told rightly whether a magnet has a net moment or is an antiferromagnet in 158 of 184, missed measured ordered moments by 0.3 μB on average, and gave an order to 10 of 11 that really have none."}, "notes": ["The moments are spins alone, and a site's is that within a sphere whose radius is about 0.4 of its atom's shortest bond.", "A label such as O1 counts that element's sites, in the structure's order.", "In our tests on oxides of divalent Mn or Ni, the gap in r²SCAN with a U was mostly too narrow, by up to 1.8 eV."], "caution": "Some of these results are doubtful; see the notes after them.", "values": {"magnetic_order": "antiferromagnetic", "kind_of_order_is_decided_in_this_method": true, "net_moment_μB_per_formula_unit": 0.0, "site_moments_μB": {"Ni": [1.71, -1.71], "O1": [0.03, -0.03]}, "list_of_orders": [{"order": "spins opposed in half of the Ni–Ni pairs at 4.03 Å and all at 6.29 Å", "energy_meV_per_magnetic_atom": -2.4}, {"order": "the ground state's order (spins opposed in half of the Ni–Ni pairs at 4.03 Å and half at 6.29 Å)", "energy_meV_per_magnetic_atom": -2.3}, {"order": "spins opposed in half of the Ni–Ni pairs at 4.03 Å and none at 6.29 Å", "energy_meV_per_magnetic_atom": -2.3}, {"order": "spins opposed in all of the Ni–Ni pairs at 4.03 Å and half at 6.29 Å", "energy_meV_per_magnetic_atom": -0.4}, {"order": "parallel spins", "energy_meV_per_magnetic_atom": 0}]}, "structure": {"cell": {"a": 10.855, "b": 6.361, "c": 5.181}, "sites": [["Ni", "4c", 0, 0.243, 0.25], ["B", "8e", 0.2017, 0, 0], ["B", "8g", 0.1159, 0.6846, 0.25], ["O", "4c", 0, 0.5675, 0.25], ["O", "8g", 0.2221, 0.5227, 0.25], ["O", "16h", 0.1266, 0.1859, 0.5229]], "relaxed_in": "r²SCAN+U (U = 2.4 eV on Ni)", "starting_structure": "a calculated one from the Materials Project"}, "ground_state": {"method": "r²SCAN+U", "program": "dft", "energy_above_hull_meV_per_atom": 5}, "notes_on_the_results": {"notes": ["By their coarse meshes of k-points, the list's energies can be several meV off.", "The crystal lies 5 meV per atom above another structure of this formula, one from OQMD in space group P6_522.", "Spins are opposed in half of the Ni–Ni pairs at 4.03 Å and in half at 4.17 Å. The spins form alternating (111) layers, 3.8 Å apart.", "This is the lowest state found from ten collinear starts. The list's distances and energies, per Ni, are from rougher runs with fewer k-points, on the structure relaxed from parallel spins. With the full k-points, and relaxed only where that promised a gain, this state lies 2.3 meV per Ni below parallel spins. The list leaves out further states, from −0.2 up."]}}